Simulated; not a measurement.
{"formula": "Sr3La4O9", "space_group": "Cc", "property": "dielectric response", "method": {"name": "r²SCAN perturbation theory, at 0 K", "program": "dft", "known_error": "In our tests against measurements, in r²SCAN, electronic permittivities of main-group and closed-shell compounds were typically 4% too high (65 crystals), and static ones from 20 to 40 were 16% off (20, mostly measured at room temperature)."}, "notes": ["The indices and the reflectance, at normal incidence, hold well below the gap and above the vibrations, and the polarisability is by Clausius and Mossotti's relation. A single permittivity is a mean over directions, and the single index and the reflectance follow from the mean electronic permittivity. The principal indices are listed lowest first, and the birefringence is their spread.", "Tensors have x along a and y in the plane of a and b, and a Born tensor is that of the atom at its site's listed position, with a row for each direction of the field. An element's sites are numbered in the structure's order.", "The listed frequencies are harmonic, at Γ and transverse, with each degenerate set given once. Stability away from Γ wasn't calculated.", "The static permittivity is for a cell that keeps its shape, so it leaves out any part from a piezoelectric strain.", "The remaining notes are on the crystal's structure and ground state.", "The gap in r²SCAN is typically 20 to 30% too narrow, by our tests."], "values": {"static_permittivity": 27.0, "electronic_permittivity": 4.2, "ionic_permittivity": 22.8, "refractive_index": 2.05, "principal_refractive_indices": [2.041, 2.052, 2.055], "birefringence": 0.013, "reflectance_below_the_gap": 0.118, "electronic_polarisability_Å3_per_formula_unit": 32.1, "static_permittivity_tensor": [[23.3, 0, -4.5], [0, 22.4, 0], [-4.5, 0, 35.3]], "electronic_permittivity_tensor": [[4.2, 0, 0.02], [0, 4.21, 0], [0.02, 0, 4.18]], "born_charges_e": [{"site": "Sr1", "mean": 2.5, "tensor": [[2.37, -0.03, -0.01], [-0.09, 2.53, 0.02], [-0.05, 0.02, 2.6]]}, {"site": "Sr2", "mean": 2.45, "tensor": [[2.51, -0.01, 0.01], [-0.13, 2.54, -0.1], [0.09, 0.01, 2.29]]}, {"site": "Sr3", "mean": 2.47, "tensor": [[2.38, -0.05, 0.01], [-0.16, 2.39, 0.18], [-0.09, 0.15, 2.64]]}, {"site": "La1", "mean": 3.94, "tensor": [[4.14, -0.19, 0.13], [-0.27, 3.98, 0], [0.21, 0.15, 3.7]]}, {"site": "La2", "mean": 4.02, "tensor": [[3.91, -0.32, -0.25], [-0.36, 4.14, -0.08], [-0.28, -0.12, 4.01]]}, {"site": "La3", "mean": 4.05, "tensor": [[4.16, -0.11, 0.29], [-0.19, 4.03, -0.22], [0.2, -0.16, 3.96]]}, {"site": "La4", "mean": 4.04, "tensor": [[3.7, -0.02, -0.02], [-0.06, 4.1, 0.08], [0.03, 0.12, 4.32]]}, {"site": "O1", "mean": -2.54, "tensor": [[-2.74, 0.08, -0.42], [-0.01, -2.28, -0.02], [-0.38, 0.04, -2.6]]}, {"site": "O2", "mean": -2.55, "tensor": [[-2.81, 0.38, -0.42], [0.49, -2.11, 0.14], [-0.41, 0.2, -2.74]]}, {"site": "O3", "mean": -2.58, "tensor": [[-2.61, 0.29, -0.26], [0.26, -2.83, -0.23], [-0.22, -0.21, -2.3]]}, {"site": "O4", "mean": -2.62, "tensor": [[-2.65, 0.15, 0.06], [0.1, -2.57, 0.13], [0.05, 0.16, -2.63]]}, {"site": "O5", "mean": -2.62, "tensor": [[-2.37, -0.14, -0.26], [-0.05, -2.96, 0.34], [-0.3, 0.34, -2.54]]}, {"site": "O6", "mean": -2.66, "tensor": [[-2.32, 0.05, 0.58], [0.04, -2.77, 0.05], [0.6, -0.01, -2.91]]}, {"site": "O7", "mean": -2.72, "tensor": [[-2.64, -0.04, 0.13], [0.05, -2.56, -0.1], [0.15, -0.01, -2.96]]}, {"site": "O8", "mean": -2.57, "tensor": [[-2.19, 0.04, 0.02], [-0.01, -3.26, -0.55], [0.03, -0.6, -2.24]]}, {"site": "O9", "mean": -2.6, "tensor": [[-2.84, 0.39, 0.4], [0.45, -2.36, -0.16], [0.36, -0.25, -2.59]]}], "infrared_active_frequencies_cm-1": [27, 58, 66, 66, 71, 79, 81, 85, 85, 87, 89, 95, 98, 103, 109, 114, 114, 125, 126, 127, 130, 133, 134, 139, 147, 154, 160, 165, 166, 166, 169, 177, 179, 182, 187, 190, 191, 198, 202, 206, 209, 213, 216, 217, 223, 228, 229, 236, 238, 241, 246, 252, 255, 259, 260, 262, 270, 272, 274, 276, 280, 280, 287, 289, 294, 296, 303, 304, 305, 309, 310, 315, 318, 325, 325, 337, 344, 356, 369, 370, 385, 387, 409, 416, 422, 434, 469, 474, 495, 497, 506, 513, 514], "permittivity_that_each_adds": [4.15, 0.06, 0.04, 0.05, 0.01, 0.11, 0.1, 0.23, 0.13, 0.04, 0.05, 0.04, 0.1, 0.04, 0.01, 0.0, 0.07, 0.06, 0.01, 0.01, 0.0, 0.01, 0.04, 0.06, 0.0, 0.0, 0.18, 0.0, 0.02, 0.14, 1.17, 0.03, 0.07, 2.08, 0.37, 0.12, 0.15, 3.42, 1.0, 0.02, 0.47, 0.92, 0.27, 1.69, 0.03, 0.03, 0.59, 0.12, 0.36, 0.09, 0.0, 0.01, 0.62, 0.74, 0.0, 0.16, 0.07, 0.14, 0.02, 0.69, 0.39, 0.05, 0.02, 0.16, 0.02, 0.05, 0.34, 0.16, 0.02, 0.04, 0.02, 0.01, 0.02, 0.02, 0.03, 0.04, 0.03, 0.07, 0.0, 0.01, 0.02, 0.03, 0.0, 0.0, 0.0, 0.0, 0.0, 0.03, 0.0, 0.0, 0.0, 0.01, 0.0], "other_optical_frequencies_cm-1": [], "highest_polar_longitudinal_frequency_cm-1": 542}, "structure": {"cell": {"a": 11.781, "b": 7.293, "c": 13.427, "beta": 115.21}, "sites": [["Sr", "4a", 0, 0.0652, 0], ["Sr", "4a", 0.0964, 0.1603, 0.276], ["Sr", "4a", 0.1809, 0.4188, 0.9453], ["La", "4a", 0.0961, 0.3593, 0.6592], ["La", "4a", 0.3056, 0.1249, 0.5674], ["La", "4a", 0.3541, 0.3124, 0.225], ["La", "4a", 0.376, 0.1292, 0.863], ["O", "4a", 0.0643, 0.1377, 0.847], ["O", "4a", 0.0927, 0.2656, 0.4725], ["O", "4a", 0.1281, 0.3467, 0.1071], ["O", "4a", 0.1983, 0.0576, 0.682], ["O", "4a", 0.2924, 0.4299, 0.8196], ["O", "4a", 0.3316, 0.1756, 0.3971], ["O", "4a", 0.3696, 0.1863, 0.0443], ["O", "4a", 0.3823, 0.4195, 0.622], ["O", "4a", 0.481, 0.0244, 0.7516]], "relaxed_in": "r²SCAN", "starting_structure": "a calculated one from the Materials Project"}, "ground_state": {"method": "r²SCAN", "program": "dft", "energy_above_hull_meV_per_atom": 38, "magnetic_order": "none"}, "notes_on_the_results": {"notes": ["Of the 22.8 that the ions add to the mean permittivity, 4.15 comes from the vibration at 27 cm⁻¹ (kinetic energy 48% La, 34% Sr and 18% O), 3.42 from that at 198 cm⁻¹ (73% O and 18% Sr) and 2.08 from that at 182 cm⁻¹ (41% O, 32% Sr and 27% La). The polar vibrations' mean frequency, weighted by what each adds and taken over inverse squares, is 59 cm⁻¹.", "The lowest optical vibration's kinetic energy is 48% La, 34% Sr and 18% O, and the highest one's 94% O."]}, "run_times": {"this_property": ["r²SCAN DFPT Γ-point phonons, permittivity and Born charges with their ground state (32 atoms, 24 k-points, further k-points of its own for the field's response): 3.4 min on 16 vCPUs (AMD EPYC)."]}}